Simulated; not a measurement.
{"formula": "ZnIn3AsTe4", "space_group": "P1", "property": "large polarons", "method": {"name": "r²SCAN+rVV10, by Fröhlich's model and Feynman's solution of it, from the band masses, the Born charges and the vibrations at Γ, with the response to a field in r²SCAN", "program": "dft", "known_error": "In our tests on six simple semiconductors and halides, the electrons' coupling lay within 20% of the value that follows from measurements in five (listed by Devreese, arXiv:cond-mat/0004497) and was half of it in CuCl (whose measured phonon we took from memory), and holes, edges of d or f bands and compounds of Pb, Bi or Po weren't tested."}, "notes": ["Spin–orbit coupling is left out. Where an edge is made of the levels of In or As or Te, other than s levels, it can change that carrier's mass severalfold, and the other values change with the mass.", "Masses are in electron masses, at the polar phonons' energy from each band edge, and α is the Fröhlich coupling. The model leaves out short-range forces, which can trap a carrier whatever its α.", "The remaining notes are on the crystal's structure and ground state.", "Without spin–orbit coupling, a narrow gap in r²SCAN+rVV10 of a compound of Sb, Te, Hg or Tl can be too wide as well as too narrow.", "With spin–orbit coupling a gap in r²SCAN+rVV10 is usually too narrow, so it needn't be nearer the real one than the gap without."], "caution": "Some of these results are doubtful; see the notes after them.", "values": {"electron_frohlich_coupling": 0.206, "electron_polaron_binding_meV": 4.4, "electron_polaron_mass_m_e": 0.11, "hole_frohlich_coupling": 0.434, "hole_polaron_binding_meV": 9.3, "hole_polaron_mass_m_e": 0.49, "mean_longitudinal_polar_phonon_meV": 21}, "structure": {"cell": {"a": 6.144, "b": 7.514, "c": 7.537, "alpha": 80.52, "beta": 65.92, "gamma": 65.89}, "sites": [["Zn", "1a", 0, 0, 0], ["In", "1a", 0.2187, 0.3897, 0.1859], ["In", "1a", 0.6089, 0.192, 0.6133], ["In", "1a", 0.7928, 0.5871, 0.8097], ["As", "1a", 0.6764, 0.2766, 0.9063], ["Te", "1a", 0.085, 0.062, 0.2972], ["Te", "1a", 0.2682, 0.5254, 0.493], ["Te", "1a", 0.4283, 0.8893, 0.685], ["Te", "1a", 0.8185, 0.7157, 0.127]], "relaxed_in": "r²SCAN+rVV10", "starting_structure": "a guess, made by putting other elements into another crystal's structure, and relaxing or resizing it with learned potentials"}, "ground_state": {"method": "r²SCAN+rVV10", "program": "dft", "energy_above_hull_meV_per_atom": 1, "magnetic_order": "none"}, "notes_on_the_results": {"notes": ["ε∞ is 9.39 and ε₀ is 12.3, and 1/ε∞ − 1/ε₀, as a mean over directions, is 0.0254. The longitudinal polar modes that screen most lie between 16 and 28 meV.", "Electrons, at Γ: the conductivity mass is 0.10, and α uses ⟨√m⟩² = 0.099. Summed over the polar modes, α is 0.21, and with a mean phonon of 21 meV the length √(ħ/2mω) is 42.6 Å. The polaron is bound by 4.4 meV, and its mass is 0.11.", "Holes, at Γ: the conductivity mass is 0.45, and α uses ⟨√m⟩² = 0.45, over 2 bands. Summed over the polar modes, α is 0.43, and with a mean phonon of 21 meV the length √(ħ/2mω) is 20.1 Å. The polaron is bound by 9.3 meV, and its mass is 0.49. With the band's anisotropy, the coupling adds to the polaron's mass, to first order, as α = 0.52 would in a round band. By direction and band, the masses run from about 0.078 to 2.8 or more, so one mass stands for them only roughly.", "Each band within 0.12 eV of an edge is calculated out to 0.4 Å⁻¹ from it, and interpolated smoothly between the calculated directions. The conductivity mass is from the carriers' mean squared speed in those bands, by Boltzmann's weights. Their kT is set to two fifths of the phonons' energy, so that a parabolic band's current would be carried at that energy.", "For the coupling and the range of masses, a band is taken as a parabola in each direction, which understates α and the polaron's mass where it flattens further out. Where it doesn't reach the phonons' energy, the parabola is fitted where it comes nearest to that, and is rough. In the coupling, a split-off band counts by its Boltzmann factor at 300 K, or is left out if it's over 0.04 eV away and flat in some direction. A polaron's mass is the conductivity mass times the factor that Feynman's whole solution gives for the ellipsoid that best fits its band.", "With so narrow a calculated gap, ε∞ and a light band's mass can be far off, and the polarons' values with them."]}, "run_times": {"this_property": ["r²SCAN+rVV10 finite-difference Γ-point phonons with their ground state (9 atoms, 80 k-points): 7.0 min on 16 vCPUs (Intel Xeon).", "r²SCAN DFPT permittivity and Born charges with their ground state (9 atoms, 80 k-points, 252-point k-mesh for the density and further k-points of its own for the field's response): 7.3 min on 16 vCPUs (Intel Xeon).", "r²SCAN+rVV10 single point with band energies (9 atoms, 36 k-points, bands at 189 k-points): 16 s on 16 vCPUs (Intel Xeon).", "r²SCAN+rVV10 single point with band energies (9 atoms, 36 k-points, bands at 190 k-points): 65 s on 4 vCPUs (Intel Xeon).", "Together these used 4.0 vCPU-hours."]}}